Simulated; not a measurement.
{"property": "binding energies and charge levels of a defect pair", "host": "bixbyite In₂O₃", "formula": "In2O3", "space_group": "Ia-3", "defect": "C on a site of O next to Zn on a site of In", "symbol": "C_O–Zn_In", "method": "The defects' values and the gaps are calculated by DFT, and not measured. The main ones are the hybrid HSE06's, with PBE0's and r²SCAN's beside them where those were obtained. The program is the DFT code, a plane-wave PAW code, at 420 eV, with one mean-value k-point in each supercell. In every functional the cell is held at r²SCAN's lattice, and the host's sites and the distances between them are r²SCAN's. At each charge r²SCAN relaxed many starts in the small cell (sites, bonds made or broken, spins and random moves), and the best of those in the main cell. HSE06 then relaxed the best few at the charges that might be stable, with further starts where a carrier might settle on one atom. PBE0, whose gap is wider, relaxed HSE06's lowest states again. Charged cells have Kumagai and Oba's correction (Phys. Rev. B 89, 195205), by our own code, with the static permittivity. Band edges are the perfect crystal's in the same functional, a hybrid's from a coarse mesh plus r²SCAN's change to a fine one, and they aren't shifted to the measured gap. As a check of the size, r²SCAN's lowest structures were relaxed again in the large cell. There is no spin–orbit coupling, dispersion term or vibrational energy. Each run's spin is collinear and fixed. Open shells with no net spin were tried only on dangling bonds in a covalent crystal, or where some moments had turned over by themselves. Holes on separate anions were mostly tried only with parallel spins, so their net spin is undecided.", "known_error": "Against 60 measured levels of pairs, most of them in Si and none a deep one in an oxide, this method's HSE06 missed by 0.09 eV on average and by at most 0.42, so close levels or spins may be in the wrong order, and 14 of the 60 came out metastable or at or beyond a band's edge. Against 18 measured binding energies HSE06 missed by 0.21 eV on average and by at most 0.74, nearly always binding too strongly. Other functionals' values weren't checked against measurements. Levels in wide-gap oxides and nitrides are probably less sure, since they move with the share of exact exchange. The large cell moved about 95% of r²SCAN's levels and bindings by 0.09 eV or less, though it tends to move a layered host's further. Searching 61 defects again, with three times the random moves, found a lower state in HSE06 for 5 of them, by 0.2 to 0.5 eV, and at 7 of 183 stable charges.", "definitions": "The two parts are nearest neighbours of their kinds of site, and an interstitial lies beside its partner or on an atom beside it. A binding energy is the separate parts' energy less the pair's, so it's positive where they attract. At a fixed charge the parts share it in the cheapest way that their counted states allow, which may leave a hole (h⁺) or an electron (e⁻) to the crystal. At a given Fermi level each has its own stable charge, and electrons come and go at that level. A neutral defect is the lowest of its neutral state and its charged ones with their carriers given to the crystal, at the band's edge or self-trapped. Each charge has the lowest sites, shape and spin that were found for it, so a level may join states on unlike sites. Levels are thermodynamic. Stable charges, structures and unlabelled values are HSE06's. A level at or just beyond an edge is of a localised state, and may lie inside the real gap, above all where HSE06's is too narrow. Another functional's values are for the same charges, from its own valence band, and may lie outside its own gap. They're left out where no such state was obtained in it, or its lowest isn't counted. A state isn't counted if a carrier has over 30% of its weight spread on the far half of the atoms, so shallow, hydrogen-like levels are missing, and such a donor or acceptor shows as charged across the gap. Nor is one in which the host breaks down at an extreme charge, by joining its anions with more holes than the parts bring or by further atoms leaving their sites, though most that have a milder charge's shape do count, as do most pairs with v_O at +2. Such states weren't searched in full. A state's energy is its cell's less the perfect cell's, with its electrons exchanged at the valence band's top and no reservoir for its atoms. Its nearest atoms are in Å from its middle. An atom's moment is the spin in its share of the cell, which can be a neighbour's dangling bond's. A small v is a vacancy.", "notes_with_values_in_HSE06_unless_they_name_another_method": ["Some of these results are doubtful; see the notes after them."], "band_gap_eV": {"HSE06": 2.6, "PBE0": 3.3, "r2SCAN": 1.66}, "binding_energies": {"at_fixed_charge": [{"reaction": "C_O(+6) + Zn_In(-1) → C_O–Zn_In(+5)", "binding_eV": {"HSE06": 3.79, "PBE0": 3.81, "r2SCAN": 4.04, "r2SCAN_in_the_large_cell": 3.99}}, {"reaction": "C_O(+4) + Zn_In(-1) → C_O–Zn_In(+3)", "binding_eV": {"HSE06": 2.65, "PBE0": 2.66, "r2SCAN": 2.77, "r2SCAN_in_the_large_cell": 2.69}}], "by_fermi_level_in_HSE06": [{"fermi_level": "the host's own trapped hole's", "reaction": "C_O(+6) + Zn_In(+1) + 2 e⁻ → C_O–Zn_In(+5)", "doubt": "Undecided, since in HSE06 it would move by -1.5 eV with the rearranged states that aren't counted.", "binding_eV": {"HSE06": 2.6}}, {"fermi_level": "mid-gap", "reaction": "C_O(+6) + Zn_In(-1) → C_O–Zn_In(+5)", "binding_eV": {"HSE06": 3.79}}, {"fermi_level": "the conduction band's bottom", "reaction": "C_O(+2) + Zn_In(-1) → C_O–Zn_In(+3) + 2 e⁻", "binding_eV": {"HSE06": 1.92}}], "between_neutral_defects_in_HSE06": {"binding_eV": {"HSE06": 3.72}, "with_their_carriers_in_the_crystal": ["C_O–Zn_In(+3)", "C_O(+2)"]}}, "stable_charges_in_HSE06": [5, 3], "charge_transition_levels": [{"transition": "(+5/+3)", "above_valence_band_eV": {"HSE06": 1.91, "PBE0": 2.29, "r2SCAN": 1.02, "r2SCAN_in_the_large_cell": 1.06}, "below_conduction_band_in_HSE06_eV": 0.69}], "levels_of_metastable_charges_between": [{"transition": "(+4/+3)", "above_valence_band_eV": {"HSE06": 0.49, "PBE0": 0.86}, "below_conduction_band_in_HSE06_eV": 2.11}], "parts_alone": {"C_O": {"stable_charges_in_HSE06": [6, 4, 2], "charge_transition_levels": [{"transition": "(+6/+4)", "above_valence_band_eV": {"HSE06": 1.34, "PBE0": 1.72, "r2SCAN": 0.39, "r2SCAN_in_the_large_cell": 0.41}, "below_conduction_band_in_HSE06_eV": 1.26}, {"transition": "(+4/+2)", "above_valence_band_eV": {"HSE06": 2.24, "PBE0": 2.63, "r2SCAN": 1.45}, "below_conduction_band_in_HSE06_eV": 0.36}], "levels_of_metastable_charges_between": [{"transition": "(+6/+5)", "above_valence_band_eV": {"HSE06": 1.45, "PBE0": 1.84, "r2SCAN": 0.59, "r2SCAN_in_the_large_cell": 0.53}, "below_conduction_band_in_HSE06_eV": 1.16}, {"transition": "(+5/+4)", "above_valence_band_eV": {"HSE06": 1.24, "PBE0": 1.6, "r2SCAN": 0.19, "r2SCAN_in_the_large_cell": 0.3}, "below_conduction_band_in_HSE06_eV": 1.36}, {"transition": "(+3/+2)", "above_valence_band_eV": {"HSE06": 1.51, "r2SCAN": 0.74}, "below_conduction_band_in_HSE06_eV": 1.1}], "levels_at_or_just_beyond_an_edge_in_HSE06": [{"transition": "(+2/-1)", "above_valence_band_eV": {"HSE06": 2.73, "PBE0": 3.11, "r2SCAN": 1.87}, "below_conduction_band_in_HSE06_eV": -0.13, "below_conduction_band_in_PBE0_eV": 0.19}]}, "Zn_In": {"stable_charges_in_HSE06": [1, 0, -1], "charge_transition_levels": [{"transition": "(+1/0)", "above_valence_band_eV": {"HSE06": 0.6, "PBE0": 0.99, "r2SCAN": 0.01, "r2SCAN_in_the_large_cell": 0.01}, "below_conduction_band_in_HSE06_eV": 2.0}, {"transition": "(0/-1)", "above_valence_band_eV": {"HSE06": 0.81, "PBE0": 1.18, "r2SCAN": 0.52, "r2SCAN_in_the_large_cell": 0.52}, "below_conduction_band_in_HSE06_eV": 1.79}]}}, "states": [{"method": "HSE06", "charge": 5, "stable_for_fermi_levels_eV": [0.0, 1.91], "net_spin_μB": 0, "structure": "One O lies between the sites, with 1 C at 1.28 Å, 4 O at 2.20 to 2.74 Å and 3 In at 2.25 to 2.61 Å. One C lies between the sites, with 3 O at 1.27 to 1.28 Å. One Zn lies 0.54 Å from a 6-fold site of In, with 5 O at 1.91 to 2.44 Å. A 4-fold site of O is empty, 1.04 Å from the O, 2.31 Å from the C and 4.67 Å from the Zn. A 4-fold site of O is empty, 5.04 Å from the O, 3.77 Å from the C and 2.28 Å from the Zn. The two empty sites are 6.06 Å apart.", "energy_eV": {"HSE06": 2591.629}, "of_which_Kumagai_Oba_correction_eV": 3.054, "nearest_atoms": ["O -0.67 0.71 1.45", "C 0.02 0.15 0.52", "Zn 0.16 -0.06 -2.02", "O 1.07 0.72 0.11", "O -0.38 -0.94 0.00", "O 1.72 0.86 -2.64", "O -1.01 -1.44 -2.68", "O -1.08 1.42 -2.35", "In -2.48 -0.64 1.43", "In 0.48 2.64 1.51", "In 3.33 -2.84 -1.06", "In 0.39 -0.25 3.63", "In 2.88 -0.46 -3.81", "In 0.15 -2.82 -3.86", "In -2.02 2.50 4.10", "O 4.13 -1.34 -2.32", "O -0.75 0.95 4.88", "O 1.25 -1.33 -4.88", "O -1.08 -1.66 2.71", "O 1.64 1.36 2.77", "O -0.73 3.68 2.80", "O 1.61 -3.58 -0.17", "O -3.36 0.97 0.47", "O 1.71 -1.41 2.34", "In -2.27 0.17 -3.72", "O -0.97 3.30 0.01"], "next_state_found": {"method": "HSE06", "higher_by_eV": {"HSE06": 0.29}, "net_spin_μB": 0, "structure": "One O lies between the sites, with 1 C at 1.27 Å, 1 Zn at 2.11 Å, 2 O at 2.22 to 2.23 Å and 2 In at 2.40 to 2.85 Å. One C lies between the sites, with 3 O at 1.27 to 1.28 Å. One Zn lies 0.64 Å from a 6-fold site of In, with 4 O at 1.89 to 2.11 Å. A 4-fold site of O is empty, 2.10 Å from the O, 2.71 Å from the C and 2.54 Å from the Zn. A 4-fold site of O is empty, 1.08 Å from the O, 2.14 Å from the C and 2.60 Å from the Zn. The two empty sites are 2.83 Å apart. Of the host's other atoms, these have drawn apart: In–O from 2.23 to 3.08 Å."}}, {"method": "HSE06", "charge": 4, "stable_for_fermi_levels_eV": null, "net_spin_μB": 1, "structure": "One C lies between the sites, with 2 O at 1.22 Å and 1 Zn at 2.08 Å. One Zn lies 0.91 Å from a 6-fold site of In, with 3 O at 1.89 to 1.96 Å, 1 C at 2.08 Å and 2 In at 2.85 Å. A 4-fold site of O is empty, 2.79 Å from the C and 2.27 Å from the Zn. Those two atoms are 2.08 Å apart. Its largest moments, in μB, are 0.40 on C, 0.15 on O, 0.15 on O and 0.11 on Zn.", "energy_eV": {"HSE06": 2594.966}, "of_which_Kumagai_Oba_correction_eV": 1.96}, {"method": "HSE06", "charge": 3, "stable_for_fermi_levels_eV": [1.91, 2.6], "net_spin_μB": 0, "structure": "One C lies between the sites, with 2 O at 1.27 to 1.28 Å and 1 Zn at 1.92 Å. One Zn lies 0.78 Å from a 6-fold site of In, with 1 C at 1.92 Å and 3 O at 1.96 to 1.98 Å. A 4-fold site of O is empty, 2.72 Å from the C and 2.28 Å from the Zn. Those two atoms are 1.92 Å apart.", "energy_eV": {"HSE06": 2595.455}, "of_which_Kumagai_Oba_correction_eV": 1.051, "nearest_atoms": ["C -0.35 0.40 1.27", "Zn -0.56 0.67 -0.62", "O 0.32 1.26 1.92", "O -1.15 -0.40 1.87", "O 1.03 1.70 -1.15", "O -1.82 -0.73 -1.17", "O -1.83 2.17 -0.83", "In 2.58 -2.12 0.58", "In 2.18 0.28 -2.19", "In -0.59 -2.11 -2.25", "O 3.39 -0.61 -0.68", "O 0.53 -0.60 -3.23", "O 0.90 -2.88 1.50", "In -0.45 3.14 -2.16", "In -3.03 0.89 -2.13"], "next_state_found": {"method": "HSE06", "higher_by_eV": {"HSE06": 0.2}, "net_spin_μB": 0, "structure": "One O lies between the sites, with 1 C at 1.29 Å, 4 O at 2.20 to 2.74 Å and 3 In at 2.25 to 2.62 Å. One C lies between the sites, with 3 O at 1.27 to 1.29 Å. One Zn lies 0.53 Å from a 6-fold site of In, with 5 O at 1.93 to 2.44 Å. A 4-fold site of O is empty, 1.03 Å from the O, 2.30 Å from the C and 4.68 Å from the Zn. A 4-fold site of O is empty, 5.05 Å from the O, 3.77 Å from the C and 2.23 Å from the Zn. The two empty sites are 6.06 Å apart."}}, {"method": "HSE06", "charge": 2, "stable_for_fermi_levels_eV": null, "net_spin_μB": 1, "structure": "One C lies between the sites, with 3 O at 1.35 to 1.38 Å and 1 Zn at 2.17 Å. One Zn lies between the sites, with 2 O at 1.99 to 2.07 Å, 1 C at 2.17 Å and 2 In at 2.77 to 2.80 Å. A 6-fold site of In is empty, 1.11 Å from the C and 1.09 Å from the Zn. A 4-fold site of O is empty, 2.98 Å from the C and 1.47 Å from the Zn. The two empty sites are 2.14 Å apart. Those two atoms are 2.17 Å apart. Of the host's other atoms, these have drawn apart: O–In from 2.21 to 2.98 Å. Its largest moments, in μB, are 0.42 on C, 0.12 on O and 0.11 on Zn.", "energy_eV": {"HSE06": 2598.453}, "of_which_Kumagai_Oba_correction_eV": 0.447}, {"method": "HSE06", "charge": 1, "stable_for_fermi_levels_eV": null, "net_spin_μB": 0, "structure": "One C lies between the sites, with 2 O at 1.27 to 1.29 Å and 1 In at 2.26 Å. One Zn lies 0.59 Å from a 6-fold site of In, with 5 O at 1.93 to 2.45 Å and 1 C at 2.49 Å. A 4-fold site of O is empty, 3.16 Å from the C and 2.41 Å from the Zn. Those two atoms are 2.49 Å apart. Of the host's other atoms, these have drawn apart: In–O from 2.23 to 3.04 Å and O–In from 2.21 to 3.01 Å.", "energy_eV": {"HSE06": 2600.811}, "of_which_Kumagai_Oba_correction_eV": 0.113}, {"method": "HSE06", "charge": 0, "stable_for_fermi_levels_eV": null, "net_spin_μB": 1, "structure": "One C lies 0.88 Å from a 4-fold site of O, with 1 O at 1.40 Å, 1 Zn at 2.15 Å and 2 In at 2.26 to 2.28 Å. One Zn lies on a 6-fold site of In, with 5 O at 2.04 to 2.31 Å and 1 C at 2.15 Å. Those two atoms are 2.15 Å apart. Of the host's other atoms, these have drawn apart: In–O from 2.23 to 3.10 Å. Its largest moments, in μB, are 0.54 on C and 0.21 on O.", "energy_eV": {"HSE06": 2604.332}, "of_which_Kumagai_Oba_correction_eV": 0}], "search": {"charges_tried": [-5, -4, -3, -2, -1, 0, 1, 2, 3, 4, 5, 6, 7], "r2SCAN_relaxations_in_the_small_cell": 643, "r2SCAN_relaxations_in_the_main_cell": 62, "HSE06_relaxations": 20}, "host_crystal": {"lattice": "relaxed in r²SCAN", "primitive_cell_Å": ["5.0785 5.0785 5.0785", "5.0785 -5.0785 -5.0785", "-5.0785 5.0785 -5.0785"], "atoms_Å": ["In 0.0000 0.0000 0.0000", "In 0.0000 5.0785 0.0000", "In 0.0000 0.0000 -5.0785", "In 5.0785 0.0000 0.0000", "In -2.1945 5.0785 -2.5393", "In 7.2731 0.0000 -2.5393", "In 2.1945 0.0000 -2.5393", "In 2.8840 5.0785 -2.5393", "In 2.5393 2.8840 0.0000", "In 2.5393 2.1945 -5.0785", "In 7.6178 2.1945 0.0000", "In -2.5393 2.8840 -5.0785", "In 0.0000 2.5393 -7.2731", "In 5.0785 2.5393 2.1945", "In 5.0785 2.5393 -2.8840", "In 0.0000 2.5393 -2.1945", "O 0.9685 1.4232 -3.7361", "O 4.1100 3.6553 -1.3424", "O -0.9685 3.6553 -3.7361", "O 6.0471 1.4232 -1.3424", "O 0.9685 8.7339 -1.3424", "O 4.1100 -3.6553 -3.7361", "O -0.9685 6.5017 -1.3424", "O 6.0471 -1.4232 -3.7361", "O 1.3424 6.0471 -3.6553", "O 3.7361 -0.9685 -1.4232", "O 1.3424 4.1100 -1.4232", "O 3.7361 0.9685 -3.6553", "O 3.7361 6.0471 3.6553", "O 1.3424 -0.9685 -8.7339", "O 3.7361 4.1100 1.4232", "O 1.3424 0.9685 -6.5017", "O 1.4232 6.4210 0.9685", "O 3.6553 -1.3424 -6.0471", "O 3.6553 6.4210 -0.9685", "O 1.4232 -1.3424 -4.1100", "O 3.6553 3.7361 -4.1100", "O 1.4232 1.3424 -0.9685", "O 1.4232 3.7361 -6.0471", "O 3.6553 1.3424 0.9685"], "static_permittivity_in_r2SCAN_xx_yy_zz": [10.5, 10.5, 10.5], "supercells": {"small": {"atoms": 80, "nearest_image_Å": 10.2}, "main": {"atoms": 160, "nearest_image_Å": 14.4, "matrix": [[-1, 1, 0], [-1, -1, -2], [-1, -2, -1]], "k_point": [-0.02, 0.52, -0.25]}, "large": {"atoms": 320, "nearest_image_Å": 17.6}}}, "notes_on_the_results": {"notes_with_values_in_HSE06_unless_they_name_another_method": ["C_O–Zn_In(+5) has a charge correction of 3.1 eV, so its energy is less sure.", "C_O–Zn_In(+5) fits a point charge poorly, so its correction may be off by 0.2 eV, by a rough estimate.", "C_O(+6) moves, in r²SCAN, by -0.20 eV in the large cell, so its energy isn't converged with the size.", "C_O(+6) has a charge correction of 5.0 eV, so its energy is less sure.", "C_O(+6) fits a point charge poorly, so its correction may be off by 0.3 eV, by a rough estimate.", "C_O(+4) has a state in which atoms of the host have joined or left their sites, which isn't counted, whether the host or a guest holds the further holes. It would lie under the less positive charges for a Fermi level below 2.35 eV. The state that is given lies 0.23 eV above it.", "Zn_In(+1) has a state in which atoms of the host have joined or left their sites to take the further holes, which isn't counted. It would lie under the less positive charges for a Fermi level below 1.16 eV. The state that is given lies 0.91 eV above it.", "Zn_In(+2) has a state in which atoms of the host have joined or left their sites to take the further holes, which isn't counted. It would lie under the less positive charges for a Fermi level below 1.01 eV.", "In HSE06 the host traps a hole by itself, 0.11 eV from the band's edge, so a further one that a defect holds no more than 0.05 eV deeper isn't counted."]}, "run_times": ["search of many r²SCAN relaxations, four at a time, in the small cell, 16 runs (80 atoms): 438 to 1,933 s each on 16 vCPUs (AMD EPYC, Intel Xeon).", "r²SCAN relaxation, in the main cell, 71 runs: 61 to 443 s each on 8 vCPUs (AMD EPYC, Intel Xeon).", "HSE06 band edges, in the primitive cell (40 atoms): 15 s on 32 vCPUs (AMD EPYC).", "r²SCAN band edges, in the primitive cell, 2 runs (40 atoms): 7 to 12 s each on 32 vCPUs (AMD EPYC).", "HSE06 relaxation, in the main cell, 21 runs: 6 to 17 s each on one H100.", "r²SCAN relaxation, in the large cell: 54 s on 32 vCPUs (AMD EPYC).", "r²SCAN relaxation, in the large cell, 4 runs: 7 to 11 s each on one H100.", "PBE0 relaxation, in the main cell, 5 runs: 6 to 10 s each on one H100.", "PBE0 band edges, in the primitive cell (40 atoms): 12 s on 32 vCPUs (AMD EPYC)."]}